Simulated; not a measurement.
{"formula": "ZrNi2Ir", "space_group": "P4/mmm", "property": "orbital make-up of the electronic states", "method": {"name": "r²SCAN, with Löwdin's projections of the states", "program": "our DFT code", "known_error": "In our tests on 61 crystals, our DFT code and VASP agreed within 0.05 eV on a centre and 1 point on a share nine times in ten, but another choice of orbitals often changes a share by 10 to 60% of itself, and typically moves a centre by 0.1 eV, or by 0.3 for an early metal's d and 0.7 for a metal's p."}, "notes": ["Our DFT code projects the states on free atoms' orbitals, made orthogonal by Löwdin's method, and our own script averages over energy, so counts and shares are approximate.", "A shell's centre is the mean energy of the middle 80% of its filled states, over all its element's atoms, and its marks are the means around their 10% and 90% points. Its count includes its share of the bonds, so a formally empty shell has one too.", "Energies are from the Fermi level, and states are counted down to −12 eV, or −17 for Zr 4d. A shell may have gaps between its marks, so its centre is a mean and needn't be a level. Weight in a distant band can pull a mark far out, and the centre too.", "Densities of states are of both spins, and are converged to about 5%, except beside narrow peaks and in dips. Those at the Fermi level are averaged over about 0.1 eV, so beside a steep edge they take in its tail.", "The rest of the states lies in shells that aren't named, such as most elements' outer s, or in no orbital, as between the atoms. Most metals' empty p shells aren't projected on, so their neighbours' counts and shares take in part of that weight.", "These states are calculated without spin–orbit coupling, which would split Ir 5d."], "caution": "The crystal's structure or ground state is in some doubt; see the notes after the results.", "structure": {"cell": {"a": 3.808, "c": 3.814}, "sites": [["Zr", "1a", 0, 0, 0], ["Ni", "2e", 0, 0.5, 0.5], ["Ir", "1c", 0.5, 0.5, 0]], "relaxed_in": "r²SCAN", "starting_structure": "a calculated one from the Alexandria database"}, "values": {"filled_shells": {"Zr 4d": {"electrons_per_atom": 3.2, "centre_eV": -3.2, "lower_mark_eV": -5.2, "upper_mark_eV": -0.9}, "Ni 3d": {"electrons_per_atom": 8.8, "centre_eV": -1.88, "lower_mark_eV": -3.7, "upper_mark_eV": -0.7}, "Ir 5d": {"electrons_per_atom": 8.1, "centre_eV": -3.01, "lower_mark_eV": -4.8, "upper_mark_eV": -0.8}}, "states_at_the_fermi_level_per_eV_per_atom": 0.68, "mean_states_per_eV_per_atom_in_ranges_from_the_fermi_level": {"−1.5 to 0 eV": 1.51, "−0.3 to 0 eV": 0.72, "0 to 0.3 eV": 0.51, "0 to 1.5 eV": 0.38}, "shares_at_the_fermi_level_percent": {"Ni 3d": 65, "Ir 5d": 21, "Zr 4d": 6, "the rest": 8}, "states_at_the_fermi_level_per_eV_per_atom_of_its_element": {"Zr 4d": 0.17, "Ni 3d": 0.88, "Ir 5d": 0.57}}, "ground_state": {"method": "r²SCAN", "program": "our DFT code", "energy_above_hull_meV_per_atom": 4, "magnetic_order": "ferromagnetic"}, "notes_on_the_results": {"notes": ["Within 1.5 eV of the Fermi level the density of states, per eV and atom and averaged over about 0.1 eV, is highest (2.75) at the lower end of that range. Within 1.5 eV of the Fermi level it is lowest (0.089) at +0.75 eV.", "The remaining notes are on the crystal's structure and ground state.", "DFT often gives a metal weak moments that the real one lacks, so this one's may not be real."]}, "run_times": {"this_property": ["Our DFT code, r²SCAN single point with density of states (4 atoms, 9×9×9 k-mesh, 17×17×17 k-mesh for the density of states, spin-polarised): 51 s on 4 vCPUs (AMD EPYC)."]}}